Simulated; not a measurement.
{"formula": "NbRuAu", "space_group": "Cmcm", "property": "plasma frequency and Fermi velocity", "method": {"name": "r²SCAN", "program": "Our DFT code and BoltzTraP2 26.3.1", "known_error": "In our tests on 28 metals, its plasma frequencies missed the measured ones by 13% in the median and were mostly too high, most of all in the magnets Fe and FeSn, at 1.7 and 2.6 times the measured."}, "notes": ["BoltzTraP2 interpolated the bands from 936 irreducible k-points. The sums over the Fermi surface are at 300 K, without spin–orbit coupling. The plasma frequency is Drude's, unscreened. All electrons are taken to have one mean free path λ, which isn't calculated. Correlations that make electrons heavier are left out."], "structure": {"cell": {"a": 3.086, "b": 14.44, "c": 4.393}, "sites": [["Nb", "4c", 0, 0.09, 0.25], ["Ru", "4c", 0, 0.4373, 0.25], ["Au", "4c", 0, 0.7725, 0.25]], "relaxed_in": "r²SCAN", "starting_structure": "a calculated one from the Alexandria database"}, "values": {"plasma_frequency_eV": 3.6, "rms_fermi_velocity_1e5_m_per_s": 4.38, "resistivity_times_mean_free_path_1e-16_ohm_m2": 17.5, "lowest_plasma_frequency_eV": 2.06, "highest_plasma_frequency_eV": 4.43, "resistivity_times_mean_free_path_along_best_axis_1e-16_ohm_m2": 11.6, "resistivity_times_mean_free_path_along_worst_axis_1e-16_ohm_m2": 49.6}, "ground_state": {"method": "r²SCAN", "program": "our DFT code", "energy_above_hull_meV_per_atom": 39, "magnetic_order": "none"}, "repeats": [{"of": "a sum over the Fermi surface", "report": ["Fermi surface at 300 K, on the structure that our DFT code relaxed, by BoltzTraP2 on VASP's bands in r²SCAN without spin–orbit coupling.", "The plasma frequency is 4.42 eV along a, 3.89 along c and 2.06 along b, with a root mean square of 3.60. The root-mean-square velocity is 4.38 × 10⁵ m/s. On its own k-mesh and at 300 K, this sum has 0.42 states per eV and atom at the Fermi level.", "With one mean free path for all electrons, the resistivity times that path is 11.6 × 10⁻¹⁶ Ω m² along a, 15.4 along c and 49.7 along b, with a harmonic mean of 17.5.", "Each run chooses its own uniform k-mesh, which here has 5,880 points, so part of any difference from another run may be the mesh's."], "run_times": {"this_calculation": ["BoltzTraP2, band interpolation and Boltzmann transport, 3 runs (6 atoms, 8 bands): from 5 s (168 irreducible k-points) to 7 s (936 irreducible k-points) on 4 vCPUs (AMD EPYC), summing to 19 s."]}}], "notes_on_the_results": {"notes": ["The plasma frequency is 4.43 eV along a, 3.89 along c and 2.06 along b, with a root mean square of 3.60. On their own k-mesh, these sums have 0.42 states per eV and atom at the Fermi level.", "The resistivity times λ is 11.6 × 10⁻¹⁶ Ω m² along a, 15.4 along c and 49.6 along b, with a harmonic mean of 17.5."]}, "run_times": {"this_property": ["Our DFT code, r²SCAN single point with band energies, 3 runs (6 atoms, 450 k-points): from 17 s (bands at 168 k-points) to 25 s (bands at 320 k-points) on 4 vCPUs (AMD EPYC), summing to 65 s.", "Our DFT code, r²SCAN single point with band energies, 2 runs (6 atoms, 450 k-points): 8 s (bands at 375 k-points) and 13 s (bands at 936 k-points) on 16 vCPUs (AMD EPYC).", "BoltzTraP2, band interpolation and Boltzmann transport, 3 runs (6 atoms, 8 bands): from 4 s (168 irreducible k-points) to 9 s (936 irreducible k-points) on 4 vCPUs (AMD EPYC), summing to 18 s.", "Together these used 11 vCPU-minutes."]}}